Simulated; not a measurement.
{"formula": "BiAsO4", "space_group": "P2_1/c", "property": "dielectric response", "method": {"name": "r²SCAN perturbation theory, at 0 K", "program": "dft", "known_error": "In our tests of r²SCAN on salts of Pb or Bi, without spin–orbit coupling, the static permittivity was typically 17% from the measured one and up to 68% (12 crystals), and no electronic permittivity under 10 was compared with a measurement."}, "notes": ["The indices and the reflectance, at normal incidence, hold well below the gap and above the vibrations, and the polarisability is by Clausius and Mossotti's relation. A single permittivity is a mean over directions, and the single index and the reflectance follow from the mean electronic permittivity. The principal indices are listed lowest first, and the birefringence is their spread.", "Tensors have x along a and y in the plane of a and b, and a Born tensor is that of the atom at its site's listed position, with a row for each direction of the field. An element's sites are numbered in the structure's order.", "The listed frequencies are harmonic, at Γ and transverse, with each degenerate set given once. Stability away from Γ wasn't calculated.", "The remaining notes are on the crystal's structure and ground state.", "With spin–orbit coupling a gap in r²SCAN is usually too narrow, so it needn't be nearer the real one than the gap without."], "structure": {"cell": {"a": 6.744, "b": 7.206, "c": 8.301, "beta": 126.66}, "sites": [["Bi", "4e", 0.1971, 0.1323, 0.2824], ["As", "4e", 0.3137, 0.6636, 0.202], ["O", "4e", 0.1347, 0.6433, 0.6124], ["O", "4e", 0.1629, 0.5035, 0.2372], ["O", "4e", 0.3599, 0.6018, 0.0267], ["O", "4e", 0.3878, 0.2076, 0.1084]], "relaxed_in": "r²SCAN", "starting_structure": "a measured one from the Crystallography Open Database"}, "values": {"static_permittivity": 42.4, "electronic_permittivity": 4.55, "ionic_permittivity": 37.8, "refractive_index": 2.13, "principal_refractive_indices": [2.107, 2.11, 2.181], "birefringence": 0.074, "reflectance_below_the_gap": 0.131, "electronic_polarisability_Å3_per_formula_unit": 10.5, "static_permittivity_tensor": [[26.4, 0, -12.4], [0, 30.9, 0], [-12.4, 0, 69.8]], "electronic_permittivity_tensor": [[4.75, 0, -0.03], [0, 4.45, 0], [-0.03, 0, 4.44]], "born_charges_e": [{"site": "Bi", "mean": 5.11, "tensor": [[4.94, 0.33, -0.12], [0.13, 5.01, 0.19], [-0.16, 0.12, 5.39]]}, {"site": "As", "mean": 3.81, "tensor": [[4.64, 0.17, -0.08], [-0.2, 3.68, -0.01], [-0.05, -0.02, 3.11]]}, {"site": "O1", "mean": -2.3, "tensor": [[-1.57, -0.59, -0.21], [-0.62, -3.07, 0], [-0.03, 0.34, -2.27]]}, {"site": "O2", "mean": -2.1, "tensor": [[-2.91, -0.22, 0.05], [-0.37, -2.39, 0.12], [0.02, 0.24, -0.99]]}, {"site": "O3", "mean": -2.38, "tensor": [[-2.71, 0.25, 0.27], [0.41, -1.81, -0.94], [0.3, -0.82, -2.62]]}, {"site": "O4", "mean": -2.14, "tensor": [[-2.38, -0.1, 0.09], [-0.17, -1.41, 0.83], [-0.07, 0.69, -2.61]]}], "infrared_active_frequencies_cm-1": [55, 58, 75, 92, 108, 124, 132, 141, 146, 160, 197, 198, 210, 226, 245, 281, 314, 327, 352, 385, 393, 414, 420, 455, 471, 734, 740, 781, 783, 820, 822, 835, 845], "permittivity_that_each_adds": [2.66, 19.4, 0.05, 2.27, 4.89, 0.05, 0.69, 3.8, 0.04, 0.77, 0.03, 0.05, 0.12, 0.0, 0.04, 0.0, 0.16, 0.44, 0.37, 0.07, 0.55, 0.42, 0.03, 0.12, 0.03, 0.2, 0.21, 0.04, 0.14, 0.0, 0.01, 0.19, 0.01], "other_optical_frequencies_cm-1": [50, 64, 72, 77, 89, 93, 111, 123, 131, 144, 155, 160, 169, 183, 191, 223, 247, 274, 326, 326, 341, 380, 381, 403, 408, 436, 442, 466, 763, 781, 790, 810, 823, 825, 838, 838], "highest_polar_longitudinal_frequency_cm-1": 899}, "measured": ["Measured: refractive index 2.2 (rooseveltite, at 589 nm)."], "ground_state": {"method": "r²SCAN", "program": "dft", "energy_above_hull_meV_per_atom": 0, "magnetic_order": "none"}, "notes_on_the_results": {"notes": ["Of the 37.8 that the ions add to the mean permittivity, 19.4 comes from the vibration at 58 cm⁻¹ (kinetic energy 47% Bi, 27% As and 26% O), 4.89 from that at 108 cm⁻¹ (41% Bi, 35% O and 23% As) and 3.80 from that at 141 cm⁻¹ (41% O, 34% As and 25% Bi). The lowest vibration that adds 0.1 or more is at 55 cm⁻¹ (92% Bi), and adds 2.66. The polar vibrations' mean frequency, weighted by what each adds and taken over inverse squares, is 70 cm⁻¹.", "The lowest optical vibration's kinetic energy is 94% Bi, and the highest one's 80% O and 19% As.", "The structure's symmetry forbids piezoelectricity.", "The remaining notes are on the crystal's structure and ground state.", "Without spin–orbit coupling, a wide gap in r²SCAN of an oxide of Bi is typically within about 10% of the measured edge of absorption."]}, "run_times": {"this_property": ["r²SCAN DFPT Γ-point phonons, permittivity and Born charges with their ground state (24 atoms, 36 k-points, further k-points of its own for the field's response): 76 s on 16 vCPUs (AMD EPYC)."]}}